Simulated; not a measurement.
{"formula": "KCuO2", "space_group": "Cmcm", "property": "infrared spectrum", "method": {"name": "r²SCAN, from the harmonic vibrations at Γ and the Born charges", "program": "dft", "known_error": "In our tests of r²SCAN on 200 measured infrared and Raman lines of 41 crystals, half of the frequencies were within 1.6% and nine in ten within 7%, soft ones worst, but no intensity was compared with a measurement."}, "notes": ["By symmetry, the optical modes are 4Ag + 3B1g + B2g + 4B3g, seen in Raman spectra alone; 3B1u + 3B2u + 2B3u, seen in infrared spectra alone; and Au, seen in neither.", "Only a few kinds of bond are examined in naming a mode's motion, so it may also stretch others.", "The lines are at their harmonic, transverse frequencies. Stability away from Γ wasn't calculated. Intensities are areas, averaged over directions and for a mole of the formula as it's written. A relative one has the largest as 100, and is null where symmetry forbids the line. Brackets give the direction of the field that is absorbed. Only the main shares of the kinetic energy are given.", "The remaining notes are on the crystal's structure and ground state.", "In our tests on oxides and fluorides of Cu or Ag that is beyond divalent, the gap in r²SCAN was typically 45 to 65% narrower than HSE06's, which may itself be too wide."], "caution": "The crystal's structure or ground state is in some doubt; see the notes after the results.", "structure": {"cell": {"a": 4.419, "b": 11.592, "c": 5.393}, "sites": [["K", "4c", 0, 0.1981, 0.25], ["Cu", "4c", 0, 0.4977, 0.25], ["O", "8f", 0, 0.3949, -0.0044]], "relaxed_in": "r²SCAN", "starting_structure": "a measured one from the Crystallography Open Database"}, "values": {"infrared_active_lines": 8, "strongest_line_cm-1": 621, "its_intensity_km_per_mol": 1141, "total_intensity_km_per_mol": 1479, "highest_polar_longitudinal_frequency_cm-1": 727, "lines": [{"frequency_cm-1": 89, "symmetry": "B1g", "relative_intensity": null, "raman_active": true, "kinetic_energy": "O 64%, K 35%"}, {"frequency_cm-1": 109, "symmetry": "B1u (∥ c)", "relative_intensity": 2, "raman_active": false, "kinetic_energy": "K 71%, Cu 21%"}, {"frequency_cm-1": 136, "symmetry": "Au", "relative_intensity": null, "raman_active": false, "kinetic_energy": "O 100%"}, {"frequency_cm-1": 138, "symmetry": "B3g", "relative_intensity": null, "raman_active": true, "kinetic_energy": "K 100%"}, {"frequency_cm-1": 144, "symmetry": "B3u (∥ a)", "relative_intensity": 4, "raman_active": false, "kinetic_energy": "K 71%, Cu 23%"}, {"frequency_cm-1": 150, "symmetry": "Ag", "relative_intensity": null, "raman_active": true, "kinetic_energy": "K 100%"}, {"frequency_cm-1": 167, "symmetry": "B1g", "relative_intensity": null, "raman_active": true, "kinetic_energy": "K 62%, O 36%"}, {"frequency_cm-1": 182, "symmetry": "B2u (∥ b)", "relative_intensity": 6, "raman_active": false, "kinetic_energy": "K 71%, Cu 20%"}, {"frequency_cm-1": 194, "symmetry": "B1g", "relative_intensity": null, "raman_active": true, "kinetic_energy": "Cu 97%"}, {"frequency_cm-1": 241, "symmetry": "B2g", "relative_intensity": null, "raman_active": true, "kinetic_energy": "O 100%"}, {"frequency_cm-1": 273, "symmetry": "Ag", "relative_intensity": null, "raman_active": true, "kinetic_energy": "Cu 80%, O 20%"}, {"frequency_cm-1": 336, "symmetry": "B3u (∥ a)", "relative_intensity": 5, "raman_active": false, "kinetic_energy": "O 70%, Cu 30%"}, {"frequency_cm-1": 377, "symmetry": "B3g", "relative_intensity": null, "raman_active": true, "kinetic_energy": "Cu 73%, O 27%"}, {"frequency_cm-1": 483, "symmetry": "B1u (∥ c)", "relative_intensity": 0, "raman_active": false, "kinetic_energy": "O 100%", "motion": "stretches Cu–O"}, {"frequency_cm-1": 518, "symmetry": "B3g", "relative_intensity": null, "raman_active": true, "kinetic_energy": "O 100%", "motion": "stretches Cu–O"}, {"frequency_cm-1": 621, "symmetry": "B1u (∥ c)", "relative_intensity": 100, "raman_active": false, "kinetic_energy": "O 68%, Cu 32%", "motion": "stretches Cu–O"}, {"frequency_cm-1": 621, "symmetry": "B2u (∥ b)", "relative_intensity": 0, "raman_active": false, "kinetic_energy": "O 100%", "motion": "stretches Cu–O"}, {"frequency_cm-1": 629, "symmetry": "Ag", "relative_intensity": null, "raman_active": true, "kinetic_energy": "O 88%", "motion": "stretches Cu–O"}, {"frequency_cm-1": 632, "symmetry": "Ag", "relative_intensity": null, "raman_active": true, "kinetic_energy": "O 91%", "motion": "stretches Cu–O"}, {"frequency_cm-1": 641, "symmetry": "B3g", "relative_intensity": null, "raman_active": true, "kinetic_energy": "O 73%, Cu 27%", "motion": "stretches Cu–O"}, {"frequency_cm-1": 685, "symmetry": "B2u (∥ b)", "relative_intensity": 13, "raman_active": false, "kinetic_energy": "O 67%, Cu 33%", "motion": "stretches Cu–O"}]}, "ground_state": {"method": "r²SCAN", "program": "dft", "energy_above_hull_meV_per_atom": 0, "magnetic_order": "none"}, "notes_on_the_results": {"notes": ["The Born charges, as means over directions and each element's atoms, are 1.20 for K, 1.80 for Cu and −1.50 for O. A line's dipole needn't follow from the mean Born charges, since their principal values run from 0.26 to 4.30 for Cu and from −2.65 to −0.71 for O.", "The remaining notes are on the crystal's structure and ground state.", "Learned potentials relaxed some other structures of this formula and put them higher, and DFT didn't calculate them, so one may still be lower."]}, "run_times": {"this_property": ["r²SCAN DFPT Γ-point phonons, permittivity and Born charges with their ground state (8 atoms, 120 k-points, further k-points of its own for the field's response): 23 s on 16 vCPUs (AMD EPYC)."]}}